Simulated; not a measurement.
{"formula": "Cs2W3O9(TeO3)", "space_group": "P6_3", "property": "relaxed structure and ground state", "method": {"name": "BLYP", "program": "dft", "in_general": "The crystal is relaxed with density functional theory in a plane-wave PAW code, using BLYP, a GGA functional, with spin. DFT starts from a learned potential's guess (PET-MAD or PET-OMat) where that lies near the starting structure, and from the starting structure too where the guess goes far. A few collinear magnetic orders are tried wherever a moment survives, and the relaxation keeps the starting symmetry unless such an order lowers it. All this is at 0 K, for perfectly ordered crystals, without zero-point energy, spin–orbit coupling, a Hubbard U or long-range dispersion forces."}, "structure": {"cell": {"a": 7.477, "c": 13.293}, "sites": [["Cs", "2b", "1/3", "2/3", 0], ["Cs", "2b", "1/3", "2/3", 0.3733], ["W", "6c", 0.1457, 0.3374, 0.6755], ["Te", "2a", 0, 0, 0.4494], ["O", "6c", 0.0907, 0.5478, 0.6424], ["O", "6c", 0.1213, 0.2461, 0.1809], ["O", "6c", 0.1294, 0.8651, 0.5155], ["O", "6c", 0.1888, 0.3803, 0.806]], "relaxed_in": "BLYP", "starting_structure": "a measured one from the Crystallography Open Database", "before_relaxation": {"space_group": "P6_3", "cell": {"a": 7.328, "c": 12.408}, "sites": [["Cs", "2b", "1/3", "2/3", 0], ["Cs", "2b", "1/3", "2/3", 0.3569], ["W", "6c", 0.1459, 0.3387, 0.6635], ["Te", "2a", 0, 0, 0.4269], ["O", "6c", 0.0883, 0.5483, 0.6253], ["O", "6c", 0.1226, 0.2493, 0.1731], ["O", "6c", 0.1284, 0.8664, 0.4988], ["O", "6c", 0.1942, 0.39, 0.8012]]}}, "values": {"volume_Å3_per_atom": 17.88, "density_g_per_cm3": 5.87, "formation_energy_eV_per_atom": -2.145, "band_gap_eV": 2.89, "least_direct_gap_eV": 2.91, "magnetic_order": "none"}, "measured": ["Measured at an unlisted temperature: a = 7.328 Å and c = 12.408 Å (Zhao et al., Crystal Growth & Design, 2015; COD 4513481). The relaxed volume is 11.5% larger. In the measured cell, the relaxed fractional coordinates put every atom within 0.15 Å of its measured place."], "notes_on_the_results": {"notes": ["Relaxed Cs₂W₃O₉(TeO₃): space group P6_3, 36 atoms in the primitive cell, 17.88 Å³ per atom, 5.87 g/cm³", "Neighbours: Cs1 has 15 O at 3.18 to 3.79 Å. Cs2 has 15 O (3 at 3.22 and 12 at 3.74 to 3.91 Å) [3 more O at 4.12 Å]. W has 6 O at 1.76 to 2.19 Å [WO₆ octahedron, uneven bonds, angles 80 to 100°]. Te has 3 O at 1.92 Å [TeO₃ trigonal pyramid]. O1 has 2 W at 1.87 and 2.07 Å (140° apart) and 1 Cs at 3.34 Å. O2 has 2 W at 1.85 and 2.07 Å (150° apart) and 2 Cs at 3.63 and 3.74 Å. O3 has 1 Te at 1.92 Å, 1 W at 2.19 Å (Te–O–W 129°) and 3 Cs (1 at 3.22, 1 at 3.75 and 1 at 3.79 Å). O4 has 1 W at 1.76 Å and 3 Cs (1 at 3.18, 1 at 3.85 and 1 at 3.87 Å). The shortest W–W distance is 3.70 Å.", "Formation energy: −2.145 eV per atom, from bcc Cs (space group Im-3m), bcc W (space group Im-3m), trigonal Te (space group P3_121) and O₂ molecules.", "Magnetism: no moments survive from a start with parallel spins.", "Band gap (BLYP): 2.89 eV, indirect, from K to Γ. The least direct gap is 2.91 eV, at K."]}, "run_times": {"this_calculation": ["The learned potential PET-MAD, first guess at the structure, which DFT may not use (36 atoms): 14 s on 4 vCPUs (Intel Xeon).", "BLYP single point, 2 runs (36 atoms): 52 s (75 k-points) and 93 s (18 k-points, spin-polarised) on 4 vCPUs (Intel Xeon).", "BLYP relaxation (36 atoms, 18 k-points, 9 steps): 22 s on 16 vCPUs (Intel Xeon).", "BLYP single point with band energies, 2 runs (36 atoms, 18 k-points): 11 s (bands at 16 k-points) and 25 s (bands at 25 k-points) on 16 vCPUs (AMD EPYC).", "Together these used 26 vCPU-minutes."]}}